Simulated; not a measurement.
{"series": "Core levels of the products of the adsorption of the halogens on Si(100)-(2×1), with one H on each dimer atom", "what_changes": "the halogen", "about": "These values are gathered from the members' own records, and the series may have further members that aren't given here. A pair of members is compared in the methods that have both. The methods disagree on it if two put it in opposite orders, each by more than any stated margin, and it's otherwise too close to tell if one is within that margin. Signs are counted likewise. A percentage is null where the mean size is within the margin. Agreement between methods doesn't show that they're right.", "quantities": [{"quantity": "shift of the named atom's line from the free molecule's, in eV", "methods_and_checks": ["Plane-wave PAW DFT in VASP 6.6.1, as the difference of total energies with and without a core hole, corrected on a surface for the hole's periodic images. Each functional takes the same structure, which r²SCAN+rVV10 in our DFT code relaxed, mostly from a learned potential's proposal. Each element's binding energies are tied to one measured line, so the functionals' agreement on their size shows little, and it's their changes between members that test them. The runs have a frozen core, and on our test molecules r²SCAN's 2p shifts of Al, Si, P and S were on average 6 to 7% larger than all-electron PySCF's, by up to 0.6 eV, and some metals' were off by as large a share or more. A small shift whose initial- and final-state parts nearly cancel can be off by a larger one. A member with unlike atoms of an element gives the sort that its note names. Unless the quantity names an element, that atom can be of another element from one member to the next, as the one that binds comes first. Outside metals each face has its own zero, its vacuum level, so a change of binding energy between faces includes that of their potentials, and spectra wouldn't show it as it stands. Members can differ in their site and coverage, and their own records have the known errors."], "members": [{"member": "F2", "note": "1s of F, bonded to Si of the surface; counted from free F2's F bonded to F", "r²SCAN": -6.03, "HSE06": -6.12, "PBEsol": -6.22}, {"member": "Cl2", "note": "2p3/2 of Cl, bonded to Si of the surface; counted from free Cl2's Cl bonded to Cl", "r²SCAN": -4.01, "HSE06": -4.04, "PBEsol": -4.05}, {"member": "Br2", "note": "3d5/2 of Br, bonded to Si of the surface; counted from free Br2's Br bonded to Br; its sort is unchecked against measurements", "r²SCAN": -3.4, "HSE06": -3.41, "PBEsol": -3.43}], "agreement": {"margin": 0.1, "all methods": {"on_each_member's_sign": {"agree": 3, "disagree": 0}, "on_each_pair's_order": {"agree": 3, "disagree": 0}}, "HSE06 against r²SCAN": {"on_each_member's_sign": {"agree": 3, "disagree": 0}, "on_each_pair's_order": {"agree": 3, "disagree": 0}, "mean_difference": -0.0433, "mean_absolute_difference_as_percent_of_the_mean_size": 1.0, "mean_absolute_difference_in_changes_between_members_as_percent_of_their_mean_size": 3.0}, "PBEsol against r²SCAN": {"on_each_member's_sign": {"agree": 3, "disagree": 0}, "on_each_pair's_order": {"agree": 3, "disagree": 0}, "mean_difference": -0.0867, "mean_absolute_difference_as_percent_of_the_mean_size": 1.9, "mean_absolute_difference_in_changes_between_members_as_percent_of_their_mean_size": 6.1}}}, {"quantity": "shift from the substrate's own line, of a surface atom that the species has changed, in eV", "methods_and_checks": ["Plane-wave PAW DFT in VASP 6.6.1, as the difference of total energies with and without a core hole, corrected on a surface for the hole's periodic images. Each functional takes the same structure, which r²SCAN+rVV10 in our DFT code relaxed, mostly from a learned potential's proposal. Each element's binding energies are tied to one measured line, so the functionals' agreement on their size shows little, and it's their changes between members that test them. The runs have a frozen core, and on our test molecules r²SCAN's 2p shifts of Al, Si, P and S were on average 6 to 7% larger than all-electron PySCF's, by up to 0.6 eV, and some metals' were off by as large a share or more. A small shift whose initial- and final-state parts nearly cancel can be off by a larger one. A member with unlike atoms of an element gives the sort that its note names. Unless the quantity names an element, that atom can be of another element from one member to the next, as the one that binds comes first. Outside metals each face has its own zero, its vacuum level, so a change of binding energy between faces includes that of their potentials, and spectra wouldn't show it as it stands. Members can differ in their site and coverage, and their own records have the known errors."], "members": [{"member": "F2", "note": "2p3/2 of surface Si bonded to 2 Si, and to 2 F of the species", "r²SCAN": 2.33, "HSE06": 2.33, "PBEsol": 2.08}, {"member": "Cl2", "note": "2p3/2 of surface Si bonded to H and 2 Si, and to Cl of the species", "r²SCAN": 1.09, "HSE06": 1.07, "PBEsol": 0.94}, {"member": "Br2", "note": "2p3/2 of surface Si bonded to H and 2 Si, and to Br of the species; its sort is unchecked against measurements", "r²SCAN": 0.97, "HSE06": 0.96, "PBEsol": 0.84}], "agreement": {"margin": 0.1, "all methods": {"on_each_member's_sign": {"agree": 3, "disagree": 0}, "on_each_pair's_order": {"agree": 2, "disagree": 0, "too_close_to_tell": 1}}, "HSE06 against r²SCAN": {"on_each_member's_sign": {"agree": 3, "disagree": 0}, "on_each_pair's_order": {"agree": 3, "disagree": 0}, "mean_difference": -0.01, "mean_absolute_difference_as_percent_of_the_mean_size": 0.7, "mean_absolute_difference_in_changes_between_members_as_percent_of_their_mean_size": 1.5}, "PBEsol against r²SCAN": {"on_each_member's_sign": {"agree": 3, "disagree": 0}, "on_each_pair's_order": {"agree": 2, "disagree": 0, "too_close_to_tell": 1}, "mean_difference": -0.177, "mean_absolute_difference_as_percent_of_the_mean_size": 12.1, "mean_absolute_difference_in_changes_between_members_as_percent_of_their_mean_size": 8.8}}}]}